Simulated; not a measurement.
{"formula": "Lu4Zr3O12", "space_group": "P-1", "property": "Seebeck coefficient against doping and temperature", "of": {"carriers": "electrons"}, "method": {"name": "Boltzmann equation at a constant relaxation time, on r²SCAN's bands with spin–orbit coupling", "program": "The DFT code and BoltzTraP2 26.3.1", "known_error": "In our only tests with gaps over 1 eV in r²SCAN, on three oxides and TiCoSb, whose gaps reach 2.2 eV, it fell short of all 14 measured coefficients, typically by a third."}, "notes": ["BoltzTraP2 interpolated the bands from 180 k-points that symmetry leaves distinct, and misses further points near the edges by about 1 meV.", "Each mass is that of one parabolic band with as many electrons and the same conductivity or Seebeck coefficient.", "The values without an axis are for grains of all orientations side by side. In so low a symmetry the axes are the conductivity's principal ones, which are found anew at each doping and temperature.", "While one sign of carrier conducts, the coefficient depends on how the relaxation time changes with energy, and not on its length. The second set of values has scattering in proportion to the density of states, which in doped crystals missed measurements by more, nearly always falling short, and sometimes had the wrong sign.", "The highest power factor is sought among the dopings of 10¹⁷ to 10²¹ per cm³ that give the coefficient the carriers' own sign, and leave the Fermi level within 0.5 eV of the gap.", "Doping only moves the Fermi level in the static crystal's bands, which is crude at 10²¹ per cm³. Phonon drag and polarons are left out, and whether the crystal can be so doped or so heated isn't calculated.", "The remaining notes are on the crystal's structure and ground state.", "The gap in r²SCAN is typically 20 to 30% too narrow, by our tests."], "values": {"net_doping_per_cm3": [1e+18, 1e+19, 1e+20, 1e+21], "seebeck_coefficient_microvolt_per_K": {"300 K": [-593, -395, -206, -73], "600 K": [-690, -492, -297, -122], "900 K": [-740, -542, -345, -155]}, "seebeck_coefficient_with_scattering_by_density_of_states_microvolt_per_K": {"300 K": [-532, -335, -149, -5], "600 K": [-620, -422, -227, -51], "900 K": [-675, -477, -280, -92]}, "seebeck_coefficient_by_axis_microvolt_per_K": {"best conducting": {"300 K": [-594, -397, -208, -78], "600 K": [-694, -496, -301, -125], "900 K": [-743, -545, -347, -157]}, "second": {"300 K": [-589, -392, -202, -60], "600 K": [-679, -480, -285, -106], "900 K": [-727, -528, -331, -140]}, "third": {"300 K": [-599, -402, -212, -92], "600 K": [-709, -511, -317, -148], "900 K": [-764, -566, -369, -181]}}, "conductivity_over_relaxation_time_1e18_per_ohm_m_s": {"300 K": [0.014, 0.14, 1.4, 10], "600 K": [0.011, 0.11, 1.0, 8.0], "900 K": [0.0076, 0.076, 0.74, 6.1]}, "conductivity_over_relaxation_time_by_axis_1e18_per_ohm_m_s": {"best conducting": {"300 K": [0.021, 0.21, 2.1, 16], "600 K": [0.016, 0.16, 1.6, 13], "900 K": [0.012, 0.12, 1.2, 9.6]}, "second": {"300 K": [0.017, 0.17, 1.6, 11], "600 K": [0.012, 0.12, 1.1, 8.2], "900 K": [0.0079, 0.079, 0.77, 6.0]}, "third": {"300 K": [0.0047, 0.047, 0.46, 3.6], "600 K": [0.0038, 0.038, 0.38, 3.2], "900 K": [0.003, 0.03, 0.3, 2.6]}}, "fermi_level_above_the_conduction_band_bottom_eV": {"300 K": [-0.12, -0.05, 0.01, 0.13], "600 K": [-0.29, -0.17, -0.05, 0.1], "900 K": [-0.51, -0.33, -0.15, 0.06]}, "conductivity_mass_in_electron_masses": {"300 K": [2.0, 2.0, 2.0, 2.8], "600 K": [2.6, 2.7, 2.7, 3.5], "900 K": [3.7, 3.7, 3.8, 4.6]}, "seebeck_mass_in_electron_masses": {"300 K": [2.2, 2.2, 2.2, 2.5], "600 K": [2.3, 2.3, 2.3, 2.3], "900 K": [2.3, 2.3, 2.2, 2.1]}, "highest_power_factor_over_relaxation_time_1e10_W_per_m_K2_s": {"300 K": 6.6, "600 K": 13, "900 K": 15}, "doping_at_that_power_factor_per_cm3": {"300 K": 3e+20, "600 K": 5e+20, "900 K": 7e+20}, "seebeck_coefficient_at_that_power_factor_microvolt_per_K": {"300 K": -139, "600 K": -170, "900 K": -185}, "gap_of_these_bands_eV": 4.45}, "structure": {"cell": {"a": 6.267, "b": 6.287, "c": 6.432, "alpha": 99.78, "beta": 98.94, "gamma": 99.42}, "sites": [["Lu", "2i", 0.307, 0.1355, 0.6108], ["Lu", "2i", 0.3892, 0.6984, 0.865], ["Zr", "1a", 0, 0, 0], ["Zr", "2i", 0.1498, 0.6048, 0.3257], ["O", "2i", 0.0335, 0.6767, 0.8922], ["O", "2i", 0.0814, 0.9207, 0.3111], ["O", "2i", 0.1736, 0.4278, 0.5738], ["O", "2i", 0.3162, 0.0706, 0.9404], ["O", "2i", 0.4153, 0.5804, 0.1783], ["O", "2i", 0.416, 0.8132, 0.5683]], "relaxed_in": "r²SCAN", "starting_structure": "a calculated one from the Materials Project"}, "ground_state": {"method": "r²SCAN", "program": "dft", "energy_above_hull_meV_per_atom": 0, "magnetic_order": "none"}, "notes_on_the_results": {"notes": ["The bands have a gap of 4.45 eV, against a gap of 4.59 eV without spin–orbit coupling.", "Within 0.3 eV of their bottom, the conduction bands have minima at the zone-boundary point k = (0.5, 0, 0) (one valley) and at the zone-boundary point k = (0.5, −0.5, 0.5) (one valley, 0.14 eV higher). Here k is in the reciprocal axes of the conventional cell. Valleys with a barrier of under 15 meV between them count as one."]}, "run_times": {"this_property": ["r²SCAN+SOC single point with band energies, 2 runs (19 atoms, 48 k-points): 35 s (bands at 91 k-points) and 81 s (bands at 121 k-points) on 16 vCPUs (AMD EPYC).", "BoltzTraP2, band interpolation and Boltzmann transport (19 atoms, 30 bands, 180 irreducible k-points): 8 s on 4 vCPUs (AMD EPYC).", "BoltzTraP2, band interpolation and search for valleys (19 atoms, 30 bands, 180 irreducible k-points): 3 s on 4 vCPUs (AMD EPYC).", "Together these used 32 vCPU-minutes."]}}